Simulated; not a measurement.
{"formula": "CrFeRh2", "space_group": "Pmmm", "property": "relaxed structure and formation energy", "method": {"name": "r²SCAN", "program": "dft", "known_error": "On magnetic metals in our tests, it missed measured formation enthalpies by 0.08 eV per atom and volumes by 2% on average. Its competing phases and elements may have used any of our builds. Put on one zero, their energies agreed within 0.13 meV per atom in nine of ten, but about one magnetic run in fifty ended in another state."}, "notes": ["A learned potential took the relaxation's first steps, and DFT finished it. No distortion of lower symmetry was looked for, except any that an order of spins or orbitals brings, so the crystal may be unstable against one.", "In our tests the cohesive energies of 22 transition metals missed by 0.4 eV per atom on average, and a compound carries its elements' errors in proportion.", "The states at the Fermi level are averaged over about 0.1 eV.", "The formation energy is relative to antiferromagnetic bcc Cr, ferromagnetic bcc Fe and fcc Rh.", "r²SCAN puts the magnetic metals Cr, Fe and Co too low in energy beside many of their compounds, so one that has been made can seem unstable, most of all where that element is among its competing phases. In our tests, the formation energies of CoSb, Co₂P, Zr₂Co, HfCo₂, FeGe, FeSi and Cr₃Si lay about 0.1 to 0.2 eV per atom above measured ones, but those of Pt's alloys with Cr or Fe (CrPt₃, FePt, FePt₃ and Fe₃Pt) lay about as far below.", "r²SCAN can give a metal moments that are too large, or that the real one lacks, and can choose the wrong order."], "structure": {"cell": {"a": 2.73, "b": 3.561, "c": 5.451}, "sites": [["Cr", "1a", 0, 0, 0], ["Fe", "1c", 0, 0, 0.5], ["Rh", "2t", 0.5, 0.5, 0.2545]], "relaxed_in": "r²SCAN", "before_relaxation": {"source": "a calculated one from the Alexandria database", "space_group": "Pmmm", "cell": {"a": 2.75, "b": 3.549, "c": 5.458}, "sites": [["Cr", "1a", 0, 0, 0], ["Fe", "1c", 0, 0, 0.5], ["Rh", "2t", 0.5, 0.5, 0.2485]]}}, "values": {"formation_energy_eV_per_atom": -0.162, "energy_above_hull_meV_per_atom": 35, "cohesive_energy_eV_per_atom": 4.92, "band_gap_eV": 0.0, "states_at_fermi_level_per_eV_per_atom": 0.57, "unenhanced_sommerfeld_coefficient_mJ_per_K2_per_mol_of_atoms": 1.35, "density_g_per_cm3": 9.83, "volume_Å3_per_atom": 13.25, "magnetic_order": "antiferromagnetic", "kind_of_order_is_decided_in_this_method": true, "net_moment_μB_per_formula_unit": 0.0, "dimensions_of_bonding": 3, "is_polar": false, "nearest_neighbours_Å": {"Fe–Rh": 2.61, "Cr–Rh": 2.64}, "neighbours": {"Cr": "8 Rh at 2.64 Å, 2 Fe at 2.73 Å and 2 Cr at 2.73 Å [cuboctahedron]", "Fe": "8 Rh at 2.61 Å, 2 Cr at 2.73 Å and 2 Fe at 2.73 Å [cuboctahedron]", "Rh": "4 Fe at 2.61 Å, 4 Cr at 2.64 Å and 4 Rh (1 at 2.68, 2 at 2.73 and 1 at 2.77 Å) [cuboctahedron]"}, "lowest_mixture_of_other_formulas": [{"formula": "CrRh", "space_group": "Pmma", "share_of_atoms": 0.5, "formation_energy_eV_per_atom": -0.159, "structure_is_by_analogy": true}, {"formula": "FeRh", "space_group": "Pm-3m", "share_of_atoms": 0.5, "formation_energy_eV_per_atom": -0.235, "structure_is_from": "the Materials Project"}], "energy_above_that_mixture_meV_per_atom": 35}, "notes_on_the_results": {"notes": ["The hull is built from a list of measured and predicted phases of these elements, in the same method. Most of those were relaxed by a learned potential and then loosely by DFT, which in a few left the potential's cell as it was. Where a further search of such a phase's structure and magnetic order ended lower and lowers the hull, that result counts.", "Another structure of this formula, one from OQMD in space group I4/mmm, lies 15 meV per atom below the crystal. That structure has a formation energy of −0.177 eV per atom and 13.2 Å³ per atom, and is listed with 4 atoms in its primitive cell. On its own mesh of k-points, that structure's gap is zero in r²SCAN."]}, "run_times": {"relaxation_and_ground_state": ["The learned potential PET-OMat, first guess at the structure, which DFT may not use (4 atoms): 14 s on 4 vCPUs (AMD EPYC).", "r²SCAN single point, 33 runs: from 6 s (4 atoms, 180 k-points, spin-polarised) to 30 s (8 atoms, 400 k-points, spin-polarised, light settings) on 4 vCPUs, summing to 8.3 min.", "r²SCAN single point, 5 runs (spin-polarised): from 11 s (16 atoms, 200 k-points, light settings) to 29 s (16 atoms, 972 k-points) on 16 vCPUs (AMD EPYC), summing to 78 s.", "r²SCAN relaxation, 15 runs (spin-polarised): from 9 s (4 atoms, 700 k-points, 2 steps) to 30 s (8 atoms, 350 k-points, 11 steps) on 16 vCPUs, summing to 4.4 min.", "r²SCAN single point with band energies (8 atoms, 840 k-points, bands at 355 k-points, spin-polarised): 21 s on 16 vCPUs (AMD EPYC).", "Together these used 2.2 vCPU-hours."]}}